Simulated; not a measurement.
{"formula": "Ca3MgRh8", "space_group": "R3m", "property": "band gap", "method": {"name": "HSE06, without phonons or spin–orbit coupling", "program": "dft", "known_error": "In our tests HSE06 closed several narrow gaps, of up to 0.3 eV, and an optical one of 0.75 eV. A zero can also be false where the real crystal has a lower symmetry."}, "caution": "The crystal's structure or ground state is in some doubt; see the notes after the results.", "structure": {"cell": {"a": 5.264, "c": 25.736}, "sites": [["Ca", "3a", 0, 0, 0], ["Ca", "3a", 0, 0, 0.1263], ["Ca", "3a", 0, 0, 0.5026], ["Mg", "3a", 0, 0, 0.6266], ["Rh", "3a", 0, 0, 0.3135], ["Rh", "3a", 0, 0, 0.8136], ["Rh", "9b", 0.1656, 0.8344, 0.8986], ["Rh", "9b", 0.1681, 0.8319, 0.3953]], "relaxed_in": "r²SCAN", "starting_structure": "a calculated one from the Alexandria database"}, "values": {"band_gap_eV": 0.0}, "ground_state": {"method": "r²SCAN", "program": "dft", "energy_above_hull_meV_per_atom": 30, "band_gap_eV": 0.0, "magnetic_order": "none", "kind_of_order_is_decided_in_this_method": false}, "notes_on_the_results": {"notes": ["The remaining notes are on the crystal's structure and ground state.", "The magnetic order is undecided, since the lowest states are too close to rank with confidence."]}, "run_times": {"this_property": ["HSE06 single point with band energies (12 atoms, 108 k-points, bands at 6 k-points): 69 s on 16 vCPUs (AMD EPYC)."]}}